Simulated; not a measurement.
{"formula": "Pd4BBi", "space_group": "C2/c", "property": "Bader charges", "method": {"name": "r²SCAN, with Bader's analysis of the density", "program": "our DFT code", "known_error": "In our tests on over 100 crystals, our DFT code's and VASP's mean charges of an element differed by 0.01 e in the median, and by about 0.3 e at most, in perchlorates, where our DFT code's match a calculation with all the electrons."}, "notes": ["Sites are numbered by element in the order of the structure's list, and are given only where an element's atoms differ by 0.05 e or more.", "A Bader charge is not an oxidation state: in a salt it's usually smaller, and in an alloy it also counts how the atoms share the space.", "Our own script averages the atoms' charges, and gives any maximum of the density on a bond between two like atoms of a non-metal or metalloid to those atoms.", "Electrons between the atoms, as in an electride, count as an atom's unless the density has a maximum there.", "The values leave out spin–orbit coupling."], "structure": {"cell": {"a": 13.18, "b": 5.069, "c": 5.897, "beta": 106.55}, "sites": [["Pd", "8f", 0.0989, 0.1016, 0.9457], ["Pd", "8f", 0.2031, 0.4052, 0.65], ["B", "4c", 0.25, 0.25, 0], ["Bi", "4e", 0, 0.3693, 0.25]], "relaxed_in": "r²SCAN", "starting_structure": "a calculated one from the Alexandria database"}, "values": {"mean_charges_e": {"Pd": -0.19, "B": 0.26, "Bi": 0.49}, "charges_of_unlike_sites_e": {"Pd1": -0.24, "Pd2": -0.14}, "mean_basin_volumes_Å3": {"Pd": 16.8, "B": 6.3, "Bi": 20.9}}, "ground_state": {"method": "r²SCAN", "program": "our DFT code", "energy_above_hull_meV_per_atom": 27, "magnetic_order": "none"}, "run_times": {"this_property": ["Our DFT code, r²SCAN single point with Bader charges (12 atoms, 480 k-points): 26 s on 16 vCPUs (AMD EPYC)."]}}